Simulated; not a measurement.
{"property": "XPS core-level shifts at a defect", "host": "zinc-blende CdTe", "formula": "CdTe", "space_group": "F-43m", "defect": "Pb on a site of Cd", "symbol": "Pb_Cd(+2)", "charge": 2, "series": ["Core-level shifts of the host's atoms around a guest on a site of Cd in zinc-blende CdTe"], "method": "Every value is calculated by DFT, and not measured, in the plane-wave PAW program VASP 6.6.1. The cell has 216 sites, on a lattice from r²SCAN in our DFT code, with one mean-value k-point, a cutoff of 320 eV and the PAW files Cd, Pb_d and Te_GW. The start is the lowest state of this charge in an earlier search of many sites, shapes and spins, in r²SCAN and HSE06. Its relaxation is in the meta-GGA r²SCAN, as a closed shell. That state's bonds, charges and core levels are used to choose at most three atoms, within 5.5 Å of the defect. On that structure, r²SCAN, the screened hybrid HSE06 and the GGA PBEsol give each one's binding energy as the difference of two total energies (ΔSCF), without and with a whole core hole. Its electron leaves the cell, the valence electrons relax, and the atoms and the other core electrons are held. The hole has no spin, and there is no spin–orbit coupling. Such an energy holds a constant of the PAW file, so only its shift is given, from a reference in the same supercell. Our own code aligns each cell with the perfect one by its far atoms' core levels, and takes out the potential of a charged defect's images, as Kumagai and Oba's point charges (Phys. Rev. B 89, 195205) in the crystal's calculated static permittivity. Bader charges are from critic2, with the smooth valence density summed in the whole density's basins, so they can differ from all-electron ones. The warm-ups start from neutral atoms' density, which in a charged cell draws a harmless warning from VASP's mixer (BRMIX).", "definitions": "A positive shift is to a higher binding energy. It's that between two peaks of one sample, with one Fermi level, in the limit of few defects. A defect that moves the Fermi level also moves all the peaks together, which isn't counted. A charged defect's own potential is counted, with no screening by free carriers or by a nearby defect of the other sign. The initial-state part is from the Kohn–Sham core level in the ground state, and the screening part is the rest, which is negative where the electrons screen the hole better than at the reference. The final state is the one that an SCF with a closed shell reached, and there are no satellites, widths or intensities. Few atoms lie beside a dilute defect, so a shift doesn't show that its peak could be seen. A small v is a vacancy.", "lab_check": "This method missed its lab check, whose mark was a mean miss of 25%. On 36 shifts of a host's atom with one or two known bonds changed, r²SCAN's mean miss was 0.63 eV, or 56% of the measured shifts' mean size (59% in HSE06 and 52% in PBEsol). Of the 34 that were measured at 0.3 eV or more, it gave 33 the right sign and 1 almost no shift, but it gave the smaller shift of Si–H in silicon the wrong sign. All are lines of O, C, Si, Ge or As, so no metal's line was checked, and none was measured at a lone defect in a bulk crystal. They are of the same bond at a surface, at an interface or in a film, where its strain, screening and charge differ. Our shift was too large in 13 of the 14 where our defect was charged (mostly O–H), and too small in 15 of the 22 where it was neutral. On 6 shifts between two forms of a guest, mostly in heavily doped or implanted samples, r²SCAN's mean miss was 2.55 eV (89%), with every sign right. Most of that miss is from two shifts in SiO₂ between forms of opposite charge, which it made about 2.5 times too large.", "known_error": "In our tests in r²SCAN, a cell about twice as large moved 35 shifts at 16 charged defects by a mean 0.02 eV (1.5% of their mean size) and at most 0.08, and 12 shifts at 6 neutral ones by a mean 0.04 eV (6%) and at most 0.15, at a deep defect in silicon. A cutoff of 600 eV with harder PAW files for the light elements moved 20 shifts by a mean 0.01 eV (0.7%). Like atoms' core levels in the perfect cells differ by up to 0.04 eV, and mostly by under 0.01, so a shift of under 0.1 eV means little. Searching 47 defects again, with three times the random moves, found a state that was over 0.1 eV lower at 5 of their 154 stable charges (3%), all in oxides.", "notes": ["Pb's PAW file holds its 5s and 5p shells frozen. It wasn't tested, but in our tests on gas molecules such files made W's and Pt's 4f shifts 31 and 4% larger than all-electron ΔSCF's in PySCF."], "lines": [{"line": "Pb 4f", "atom": "Pb1", "which": "the defect's own Pb", "neighbours_in_r²SCAN": "4 Te at 2.92 Å", "Bader_charge_in_r²SCAN_e": 0.66, "against": "the line of Pb_Cd(0) in the same crystal", "no_value": {"r²SCAN": "With the core hole, a level was partly filled."}}, {"line": "Te 3d", "atom": "Te5", "which": "the Te whose bonds the defect changes most, or one of several such, which is on or near a site of its own, 2.9 Å from the nearest part of the defect", "neighbours_in_r²SCAN": "1 Pb at 2.92 Å and 3 Cd at 2.93 Å", "Bader_charge_in_r²SCAN_e": -0.48, "against": "the line of Te in the perfect crystal", "no_value": {"r²SCAN": "With the core hole, a level was partly filled."}}, {"line": "Cd 3d", "atom": "Cd9", "which": "of the Cd at and around the defect, the one with the largest initial-state shift, which is on or near a site of its own, 4.7 Å from the nearest part of the defect", "neighbours_in_r²SCAN": "4 Te at 2.81 to 2.93 Å", "Bader_charge_in_r²SCAN_e": 0.59, "against": "the line of Cd in the perfect crystal", "note": "With the hole the lowest empty level lies only 0.08 eV in r²SCAN and 0.03 eV in PBEsol above the highest filled one, at this k-point. So some charge may have fallen towards that hole, or another final state may lie close by, and this shift is less sure.", "shift_eV": {"r²SCAN": 0.53, "HSE06": 0.57, "PBEsol": 0.5}, "agreement_between_methods": "The three methods agree on the sign. They span 0.07 eV, or 13% of their mean size.", "parts_in_r²SCAN_eV": {"initial_state": 0.56, "screening": -0.03}, "alignment_and_images_included_in_r²SCAN_eV": 0.38, "reference_sites_in_r²SCAN": [{"neighbours": "4 Te at 2.84 Å", "Bader_charge_e": 0.6}]}], "structure_in_r²SCAN": {"shape": "One Pb lies on a 4-fold site of Cd, with 4 Te at 2.92 Å.", "largest_force_eV_per_Å": 0.01, "triplet_above_the_closed_shell_at_this_structure_and_k_point_eV": 0.31, "nearest_and_most_shifted_atoms": {"columns": "atom, x, y and z (Å from the defect's middle), Bader charge (e), and initial-state shift (eV; Cd 3d, Pb 4f and Te 3d) from its own site in the perfect crystal, or for one of the defect's own atoms from its reference", "rows": ["Pb1 0.000 0.000 0.000 +0.66 +1.56", "Te2 1.689 1.672 1.690 -0.48 +1.14", "Te3 1.688 -1.693 -1.673 -0.48 +1.14", "Te4 -1.673 -1.693 1.689 -0.48 +1.14", "Te5 -1.687 1.683 -1.686 -0.48 +1.15", "Cd6 0.084 3.333 -3.335 +0.59 +0.56", "Cd7 -3.338 3.333 0.085 +0.59 +0.56", "Cd8 3.343 0.069 -3.330 +0.59 +0.56", "Cd9 -3.337 -0.087 -3.337 +0.59 +0.56", "Cd10 3.345 3.330 -0.071 +0.59 +0.56", "Cd11 -3.331 0.069 3.344 +0.59 +0.56", "Cd12 -0.074 3.331 3.345 +0.59 +0.56", "Cd13 -3.334 -3.347 -0.073 +0.59 +0.56", "Cd14 -0.074 -3.347 -3.334 +0.59 +0.56", "Cd15 3.344 -0.087 3.346 +0.59 +0.56", "Cd16 3.346 -3.345 0.087 +0.59 +0.56"]}, "references": {"Pb_Cd(0)": "One Pb lies on a 4-fold site of Cd, with 4 Te at 3.09 to 3.10 Å."}, "primitive_cell_Å": ["3.2787 -3.2787 0.0000", "-3.2787 0.0000 -3.2787", "3.2787 3.2787 0.0000"], "supercell_matrix": [[-3, -6, -3], [-3, 0, 3], [-3, 0, -3]], "nearest_image_Å": 19.7}, "run_times": ["r²SCAN relaxation in VASP, with core levels and a triplet's single point, 2 runs (216 atoms): 2,883 to 3,530 s each on 16 vCPUs (Intel Xeon).", "r²SCAN relaxation of the perfect cell in VASP, with core levels (216 atoms): 1,719 s on 16 vCPUs (AMD EPYC).", "r²SCAN single point in VASP, and its Bader charges in critic2, 3 runs (216 atoms): 1,169 to 2,111 s each on 16 vCPUs (AMD EPYC, Intel Xeon).", "r²SCAN single points without a core hole and with each, in VASP, from a semilocal warm-up, 4 runs (216 atoms): 1,744 to 4,780 s each on 16 vCPUs (Intel Xeon).", "HSE06 single point without a core hole, in VASP, from a semilocal warm-up, 2 runs (216 atoms): 5,405 to 5,432 s each on 16 vCPUs (AMD EPYC, Intel Xeon).", "HSE06 single point with a core hole, in VASP, from a semilocal warm-up, 2 runs (216 atoms): 6,981 to 8,454 s each on 16 vCPUs (AMD EPYC).", "PBEsol single points without a core hole and with each, in VASP, from a semilocal warm-up, 2 runs (216 atoms): 1,318 to 4,328 s each on 16 vCPUs (AMD EPYC).", "PBEsol single point without a core hole, in VASP, from a semilocal warm-up (216 atoms): 646 s on 16 vCPUs (Intel Xeon)."]}